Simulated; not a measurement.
{"formula": "CrTi3S8", "space_group": "R-3m", "property": "orbital make-up of the electronic states", "method": {"name": "r²SCAN+rVV10, with Löwdin's projections of the states", "program": "our DFT code", "known_error": "In our tests on 61 crystals, our DFT code and VASP agreed within 0.05 eV on a centre and 1 point on a share nine times in ten, but another choice of orbitals often changes a share by 10 to 60% of itself, and typically moves a centre by 0.1 eV, or by 0.3 for an early metal's d and 0.7 for a metal's p."}, "notes": ["Our DFT code projects the states on free atoms' orbitals, made orthogonal by Löwdin's method, and our own script averages over energy, so counts and shares are approximate.", "A shell's centre is the mean energy of the middle 80% of its filled states, over all its element's atoms, and its marks are the means around their 10% and 90% points. Its count includes its share of the bonds, so a formally empty shell has one too.", "Energies are from the Fermi level, and states are counted down to −17 eV. A shell may have gaps between its marks, so its centre is a mean and needn't be a level. Weight in a distant band can pull a mark far out, and the centre too.", "Densities of states are of both spins, and are converged to about 5%, except beside narrow peaks and in dips. Those at the Fermi level are averaged over about 0.1 eV, so beside a steep edge they take in its tail.", "The rest of the states lies in shells that aren't named, such as most elements' outer s, or in no orbital, as between the atoms. Most metals' empty p shells aren't projected on, so their neighbours' counts and shares take in part of that weight.", "The remaining notes are on the crystal's structure and ground state.", "Without a U, r²SCAN+rVV10 can turn an insulating sulfide or selenide with moments into a metal, as r²SCAN did GaV₄S₈ in our tests, though most such metals had no gap in HSE06 either.", "r²SCAN+rVV10 can give a metal moments that are too large, or that the real one lacks, and can choose the wrong order."], "caution": "The crystal's structure or ground state is in some doubt; see the notes after the results.", "structure": {"cell": {"a": 6.735, "c": 17.757}, "sites": [["Cr", "3a", 0, 0, 0], ["Ti", "9e", 0.5, 0, 0], ["S", "6c", 0, 0, 0.2526], ["S", "18h", 0.165, 0.835, 0.0794]], "relaxed_in": "r²SCAN+rVV10", "starting_structure": "a calculated one from the Alexandria database"}, "values": {"filled_shells": {"Cr 3d": {"electrons_per_atom": 4.7, "centre_eV": -2.15, "lower_mark_eV": -5.5, "upper_mark_eV": -0.4}, "Ti 3d": {"electrons_per_atom": 2.6, "centre_eV": null, "lower_mark_eV": null, "upper_mark_eV": -1.2}, "S 3p": {"electrons_per_atom": 4.5, "centre_eV": -2.62, "lower_mark_eV": -4.4, "upper_mark_eV": -0.8}}, "states_at_the_fermi_level_per_eV_per_atom": 0.32, "mean_states_per_eV_per_atom_in_ranges_from_the_fermi_level": {"−1.5 to 0 eV": 0.66, "−0.3 to 0 eV": 0.45, "0 to 0.3 eV": 0.25, "0 to 1.5 eV": 0.29}, "shares_at_the_fermi_level_percent": {"S 3p": 72, "Cr 3d": 16, "Ti 3d": 9, "the rest": 2}, "states_at_the_fermi_level_per_eV_per_atom_of_its_element": {"Cr 3d": 0.62, "Ti 3d": 0.12, "S 3p": 0.34}}, "ground_state": {"method": "r²SCAN+rVV10", "program": "our DFT code", "energy_above_hull_meV_per_atom": 56, "magnetic_order": "antiferromagnetic", "kind_of_order_is_decided_in_this_method": false}, "notes_on_the_results": {"notes": ["Part of Ti 3d lies far down, among the s bands, which pull its lower mark down to −7.9 eV, and can pull its centre too, which comes out at −2.92 eV, so neither is given as a value.", "Within 1.5 eV of the Fermi level the density of states, per eV and atom and averaged over about 0.1 eV, is highest (1.13) at the upper end of that range. Within 1.5 eV of the Fermi level it is lowest (0.006) at +0.55 eV.", "The remaining notes are on the crystal's structure and ground state.", "The crystal's relaxation began in space group C2/m with 12 atoms in the primitive cell, and ended within 0.03 Å of the higher symmetry of space group R-3m.", "The magnetic order is undecided, since the lowest states are too close to rank with confidence."]}, "run_times": {"this_property": ["Our DFT code, r²SCAN+rVV10 single point with density of states (24 atoms, 108 k-points, 864-point k-mesh for the density of states, spin-polarised): 2.4 min on 16 vCPUs (AMD EPYC)."]}}